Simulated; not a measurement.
{"formula": "CsTlSO4", "space_group": "Cmcm", "property": "orbital make-up of the electronic states", "method": {"name": "r²SCAN, with Löwdin's projections of the states", "program": "our DFT code", "known_error": "In our tests on 61 crystals, our DFT code and VASP agreed within 0.05 eV on a centre and 1 point on a share nine times in ten, but another choice of orbitals often changes a share by 10 to 60% of itself, and typically moves a centre by 0.1 eV, or by 0.3 for an early metal's d and 0.7 for a metal's p."}, "notes": ["Our DFT code projects the states on free atoms' orbitals, made orthogonal by Löwdin's method, and our own script averages over energy, so counts and shares are approximate.", "A shell's centre is the mean energy of the middle 80% of its filled states, over all its element's atoms, and its marks are the means around their 10% and 90% points. Its count includes its share of the bonds, so a formally empty shell has one too.", "What a shell has below the lowest energy that is counted, as in the 2s bands of N, O and F, is left out, so its count can be short.", "Energies are from the valence-band top, and states are counted down to −12 eV, or −17 for Cs 5p and Tl 6s. A shell may have gaps between its marks, so its centre is a mean and needn't be a level. Weight in a distant band can pull a mark far out, and the centre too.", "The shares of the highest filled and the lowest empty state are means over any states that are degenerate with them. Those within 0.3 eV can differ, since a flatter band nearby can outweigh that state.", "The rest of the states lies in shells that aren't named, such as most elements' outer s, or in no orbital, as between the atoms. Most metals' empty p shells aren't projected on, so their neighbours' counts and shares take in part of that weight.", "The empty d shell of Cs isn't projected on, so the other atoms' shares take in part of that weight.", "These states are calculated without spin–orbit coupling, which would split Cs 5p and Tl 6p.", "The remaining notes are on the crystal's structure and ground state.", "The gap in r²SCAN is typically 20 to 30% too narrow, by our tests.", "With spin–orbit coupling a gap in r²SCAN is usually too narrow, so it needn't be nearer the real one than the gap without."], "structure": {"cell": {"a": 6.142, "b": 10.773, "c": 8.354}, "sites": [["Cs", "4c", 0, 0.3222, 0.25], ["Tl", "4a", 0, 0, 0], ["S", "4c", 0, 0.6648, 0.25], ["O", "8f", 0, 0.2557, 0.6054], ["O", "8g", 0.198, 0.5841, 0.25]], "relaxed_in": "r²SCAN", "starting_structure": "a calculated one from the Alexandria database"}, "values": {"filled_shells": {"Cs 5p": {"electrons_per_atom": 5.9, "centre_eV": -6.47, "lower_mark_eV": -7.0, "upper_mark_eV": -5.1}, "Tl 6s": {"electrons_per_atom": 1.9, "centre_eV": -3.08, "lower_mark_eV": -5.4, "upper_mark_eV": -1.3}, "Tl 6p": {"electrons_per_atom": 0.5, "centre_eV": -4.48, "lower_mark_eV": -8.2, "upper_mark_eV": -1.0}, "S 3p": {"electrons_per_atom": 1.2, "centre_eV": -6.13, "lower_mark_eV": -6.9, "upper_mark_eV": -4.1}, "O 2p": {"electrons_per_atom": 4.9, "centre_eV": -2.86, "lower_mark_eV": -6.8, "upper_mark_eV": -0.6}}, "shares_within_0.3_eV_of_the_valence_band_top_percent": {"O 2p": 84, "Tl 6s": 14, "Tl 6p": 1, "the rest": 2}, "shares_within_0.3_eV_of_the_conduction_band_bottom_percent": {"Tl 6p": 79, "O 2p": 3, "S 3p": 1, "the rest": 17}, "shares_of_the_highest_filled_state_percent": {"O 2p": 82, "Tl 6s": 17, "the rest": 1}, "shares_of_the_lowest_empty_state_percent": {"Tl 6p": 79, "O 2p": 1, "S 3p": 1, "the rest": 18}}, "ground_state": {"method": "r²SCAN", "program": "our DFT code", "energy_above_hull_meV_per_atom": 33, "magnetic_order": "none"}, "notes_on_the_results": {"notes": ["The highest energy at which Cs 5p holds most of the states is −6.45 eV, with no empty range between that and the next filled states."]}, "run_times": {"this_property": ["Our DFT code, r²SCAN single point with density of states (14 atoms, 75 k-points, 847-point k-mesh for the density of states): 25 s on 16 vCPUs (Intel Xeon)."]}}